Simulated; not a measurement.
{"material": "amorphous Hf₇₄Ti₁₅Sc₁₁ oxide", "nominal_atomic_percent": {"Hf": 25.13, "O": 66.04, "Sc": 3.74, "Ti": 5.09}, "how_its_cells_were_made": "The learned potential PET-MAD-S 1.6 cooled 6 melts of about 100 atoms (starting temperature 4100 to 4500 K) at 91 to 280 K/ps, with its pressure corrected to DFT's, to 45% of their starting temperature, and then to 300 K in a few ps. VASP, in r²SCAN+rVV10 without spin, then relaxed each glass's atoms and volume at 0 K. Springs kept the hot anions from pairing. So fast a quench leaves more disorder than a real glass has, and the composition may really crystallise or unmix.", "cell": "Number 3 of 6. One cell's values scatter about the glass's.", "atoms_in_the_cell": {"Hf": 25, "O": 66, "Sc": 4, "Ti": 5}, "structure": {"method": "A learned potential's quench, last relaxed in r²SCAN+rVV10 by our DFT code.", "cubic_cell_side_angstrom": 10.666, "positions_angstrom": {"Hf": [[7.54, 9.95, 10.23], [3.54, 4.38, 9.54], [1.22, 10.36, 6.29], [2.91, 7.5, 5.26], [0.32, 4.87, 6.19], [2.62, 8.9, 0.45], [8.43, 10.15, 4.49], [9.06, 1.58, 7.1], [1.23, 0.71, 9.46], [5.8, 6.34, 4.03], [1.66, 7.29, 8.43], [4.96, 7.91, 8.19], [4.69, 0.86, 0.46], [9.09, 7.31, 3.87], [8.82, 4.97, 1.42], [8.32, 4.09, 4.53], [2.49, 0.09, 3.28], [1.44, 2.6, 1.48], [8.34, 6.17, 8.8], [5.64, 4.96, 7.15], [1.44, 5.6, 2.03], [3.22, 2.21, 6.51], [7.74, 2.96, 9.6], [7.54, 1.93, 2.19], [5.57, 9.36, 2.97]], "O": [[8.14, 10.57, 8.25], [6.03, 8.31, 9.93], [1.83, 5.23, 8.83], [4.63, 2.74, 10.36], [1.28, 9.58, 1.93], [0.46, 8.61, 7.31], [10.54, 0.25, 7.99], [8.66, 8.26, 8.92], [2.29, 0.82, 7.66], [1.5, 6.46, 6.48], [4.35, 5.82, 5.55], [8.92, 4.57, 10.09], [6.63, 6.78, 7.64], [9.74, 5.2, 7.67], [5.01, 5.44, 0.07], [2.21, 6.27, 3.77], [1.98, 3.74, 5.99], [1.68, 7.16, 0.84], [2.82, 4.39, 0.93], [9.0, 3.42, 2.73], [7.29, 8.34, 3.87], [6.88, 4.62, 8.74], [10.5, 6.62, 9.56], [6.86, 5.15, 5.47], [4.3, 5.93, 8.27], [0.99, 9.14, 9.86], [5.84, 9.36, 7.16], [7.87, 1.33, 0.2], [1.7, 2.73, 9.84], [4.8, 4.94, 3.09], [3.17, 8.29, 7.13], [0.16, 4.3, 0.96], [9.99, 0.19, 5.68], [6.26, 10.14, 1.13], [4.97, 1.13, 6.49], [7.86, 6.59, 0.28], [5.52, 1.94, 2.04], [7.22, 2.25, 7.8], [7.42, 0.67, 5.88], [9.54, 3.16, 5.86], [7.75, 5.77, 3.15], [7.11, 3.74, 1.02], [9.86, 5.63, 4.76], [3.07, 1.51, 1.77], [8.85, 8.44, 5.87], [4.44, 0.11, 4.05], [5.81, 0.37, 9.38], [0.19, 1.11, 0.51], [9.01, 0.73, 2.94], [9.63, 2.6, 8.78], [9.18, 9.55, 0.69], [10.08, 6.55, 2.11], [1.94, 9.19, 4.71], [9.84, 9.05, 3.37], [3.02, 0.06, 10.2], [2.18, 1.03, 5.13], [1.69, 3.82, 3.12], [3.36, 7.84, 9.59], [6.77, 0.24, 3.54], [5.67, 7.39, 2.08], [6.95, 2.7, 4.14], [4.64, 8.03, 4.31], [4.24, 3.49, 7.76], [3.86, 9.66, 1.86], [4.32, 2.78, 4.81], [0.81, 1.2, 2.92]], "Sc": [[10.37, 7.91, 0.34], [3.19, 4.41, 4.34], [0.18, 4.25, 9.5], [5.0, 3.82, 1.43]], "Ti": [[6.04, 6.88, 0.42], [9.36, 9.16, 7.49], [10.38, 10.61, 1.96], [6.28, 0.36, 7.57], [5.64, 1.4, 4.73]]}}, "density": {"method": "The volume that VASP's r²SCAN+rVV10 gave after the learned potential's quench.", "known_error": "It was 4% from the measured density (root mean square) in 45 oxide glasses and dense films.", "g_per_cm3": 8.13}, "thermal_conductivity": {"method": "Calculated by the harmonic theory of Allen and Feldman, in r²SCAN+rVV10 without spin, by our plane-wave PAW DFT code. That relaxed the cell's atoms again at its volume, to 0.003 eV/Å, and found its force constants by perturbation theory, at 500 eV and Γ. They were interpolated to 4×4×4 wavevectors, with the long-ranged forces of the Born charges. A mode's diffusivity sums its couplings to the others by the heat flux, and we gave that sum's delta function a Gaussian's standard deviation of 1.2 meV, which is four spacings of the lower half of the modes. The modes have Bose–Einstein statistics, and the structure is frozen at every temperature. Anharmonicity, the long free paths of sound waves, any electrons' heat and a film's interfaces are left out.", "known_error": "It usually reads low, and it failed its check on films. For about 55 bulk oxide glasses at room temperature, it gave a median 0.8 of the measured value, and 0.65 to 1.1 for eight in ten. About a quarter of those were measured as diffusivities, which we multiplied by our own heat capacities. For 19 oxide and nitride films the median was 0.8 too, but that range was 0.5 to 1.6, and it predicted the changes between one laboratory's films no better than assuming none. In–Zn and In–Ga–Zn oxides read 0.45 to 0.75, and no oxide of Hf or Zr could be checked. Other temperatures are nearly unchecked, and the cold values can be much lower still, as Si₃N₄'s was at 100 K.", "at_300_k_w_per_m_k": 0.911, "along_x_y_and_z_at_300_k_w_per_m_k": [0.879, 0.927, 0.927], "by_temperature_w_per_m_k": {"100 K": 0.412, "150 K": 0.594, "200 K": 0.734, "250 K": 0.837, "300 K": 0.911, "400 K": 1.0, "500 K": 1.06, "600 K": 1.09}}, "dielectric_response": {"method": "Perturbation theory in r²SCAN+rVV10 by our DFT code, on a shifted 2×2×2 mesh, with the ions' part from the harmonic modes at Γ. One soft mode can dominate that part in a cell.", "known_error": "These weren't themselves checked against measurements. In 356 oxide cells both constants were a median 2% above those of a method in VASP, whose static constant erred by about 25% against measured oxides. That one was 1.6 to 1.8 times too high for five of nine films with much La or Zr, and only 0.4 to 0.6 of the four highest measured constants, those of Nb₂O₅, SrTa₂O₆, LaLuO₃ and a bismuth borate.", "electronic_dielectric_constant": 4.53, "static_dielectric_constant": 20.1, "mean_born_charges_e": {"Hf": 5.09, "O": -2.53, "Sc": 3.82, "Ti": 4.84}}, "notes_on_the_results": {"remarks": ["1 of the 6 melts showed Bragg peaks at first, and ended amorphous only when cooled again, faster."]}, "run_times": ["r²SCAN+rVV10 relaxation, perturbation theory with a field and Allen–Feldman sums in our DFT code (100 atoms): 749 s on 16 vCPUs (AMD EPYC)."]}